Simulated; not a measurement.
{"series": "Ions by the loss of iPr-fmd from M(iPr-fmd)2, in the gas", "what_changes": "the central atom, M", "about": "These values are gathered from the members' own records, and the series may have further members that aren't given here. A pair of members is compared in the methods that have both. The methods disagree on it if two put it in opposite orders, each by more than any stated margin, and it's otherwise too close to tell if one is within that margin. Signs are counted likewise. A percentage is null where the mean size is within the margin. Agreement between methods doesn't show that they're right.", "quantities": [{"quantity": "the threshold at 0 K of dissociative attachment, with the electron on what is lost, in eV", "methods_and_checks": ["A threshold is the least energy that an electron has to bring for the parts at rest, with no barrier or resonance calculated, and a negative one means that the step gives out energy. Single points in PySCF, in a triple-zeta basis with diffuse functions (quadruple zeta for CCSD(T)), on ωB97X-D3(BJ) structures, with a shared spin–orbit shift and, unless the value is vertical, zero-point energy. A member may never have been made. Each ion has the lowest form that any start reached. Other isomers weren't searched for, and may lie lower. Thresholds of attachment aren't checked against measurements."], "members": [{"member": "e⁻ + Y(iPr-fmd)2 → Y(iPr-fmd) + iPr-fmd⁻", "ωB97M-V": 2.66, "PBE0-D3(BJ)": 2.91, "r²SCAN-D4": 2.97, "B2GP-PLYP-D3(BJ)": 2.84}, {"member": "e⁻ + La(iPr-fmd)2 → La(iPr-fmd) + iPr-fmd⁻", "note": "The methods disagree on the spin of La(iPr-fmd): the triplet is lower in r²SCAN-D4, by up to 0.21 eV. The relaxed La(iPr-fmd) is taken as the singlet in every method.", "ωB97M-V": 2.7, "PBE0-D3(BJ)": 2.92, "r²SCAN-D4": 2.96, "B2GP-PLYP-D3(BJ)": 2.86}, {"member": "e⁻ + In(iPr-fmd)2 → In(iPr-fmd) + iPr-fmd⁻", "ωB97M-V": -0.41, "PBE0-D3(BJ)": -0.37, "r²SCAN-D4": -0.34, "B2GP-PLYP-D3(BJ)": -0.43}], "agreement": {"margin": 0.05, "all methods": {"on_each_member's_sign": {"agree": 3, "disagree": 0}, "on_each_pair's_order": {"agree": 2, "disagree": 0, "too_close_to_tell": 1}}, "PBE0-D3(BJ) against ωB97M-V": {"on_each_member's_sign": {"agree": 3, "disagree": 0}, "on_each_pair's_order": {"agree": 2, "disagree": 0, "too_close_to_tell": 1}, "mean_difference": 0.17, "mean_absolute_difference_as_percent_of_the_mean_size": 8.8, "mean_absolute_difference_in_changes_between_members_as_percent_of_their_mean_size": 6.8}, "r²SCAN-D4 against ωB97M-V": {"on_each_member's_sign": {"agree": 3, "disagree": 0}, "on_each_pair's_order": {"agree": 2, "disagree": 0, "too_close_to_tell": 1}, "mean_difference": 0.213, "mean_absolute_difference_as_percent_of_the_mean_size": 11.1, "mean_absolute_difference_in_changes_between_members_as_percent_of_their_mean_size": 7.7}, "B2GP-PLYP-D3(BJ) against ωB97M-V": {"on_each_member's_sign": {"agree": 3, "disagree": 0}, "on_each_pair's_order": {"agree": 2, "disagree": 0, "too_close_to_tell": 1}, "mean_difference": 0.107, "mean_absolute_difference_as_percent_of_the_mean_size": 6.2, "mean_absolute_difference_in_changes_between_members_as_percent_of_their_mean_size": 6.4}}}, {"quantity": "the threshold at 0 K of dissociative ionisation, in eV", "methods_and_checks": ["A threshold is the least energy that an electron has to bring for the parts at rest, with no barrier or resonance calculated, and a negative one means that the step gives out energy. Single points in PySCF, in a triple-zeta basis with diffuse functions (quadruple zeta for CCSD(T)), on ωB97X-D3(BJ) structures, with a shared spin–orbit shift and, unless the value is vertical, zero-point energy. A member may never have been made. Each ion has the lowest form that any start reached. Other isomers weren't searched for, and may lie lower. The check that follows covers only the members that are marked as within it. On 16 measured thresholds of dissociative ionisation (of halomethanes, three hydrides and three carbonyls), ωB97M-V is off by a mean of 0.25 eV (2.1%), which passes the limit of 3% that was set beforehand, as do its trends."], "members": [{"member": "e⁻ + Y(iPr-fmd)2 → Y(iPr-fmd)⁺ + iPr-fmd + 2 e⁻", "ωB97M-V": 9.62, "PBE0-D3(BJ)": 9.52, "r²SCAN-D4": 9.41, "B2GP-PLYP-D3(BJ)": 9.81}, {"member": "e⁻ + La(iPr-fmd)2 → La(iPr-fmd)⁺ (rearranged) + iPr-fmd + 2 e⁻", "note": "La(iPr-fmd)⁺ has 2 new La–C contacts at a bonding distance (3.24 Å). So this value isn't comparable with an intact ion's.", "ωB97M-V": 9.27, "PBE0-D3(BJ)": 9.15, "r²SCAN-D4": 8.98, "B2GP-PLYP-D3(BJ)": 9.45}], "agreement": {"margin": 0.05, "all methods": {"on_each_member's_sign": {"agree": 2, "disagree": 0}, "on_each_pair's_order": {"agree": 1, "disagree": 0}}, "PBE0-D3(BJ) against ωB97M-V": {"on_each_member's_sign": {"agree": 2, "disagree": 0}, "on_each_pair's_order": {"agree": 1, "disagree": 0}, "mean_difference": -0.11, "mean_absolute_difference_as_percent_of_the_mean_size": 1.2, "mean_absolute_difference_in_changes_between_members_as_percent_of_their_mean_size": 5.7}, "r²SCAN-D4 against ωB97M-V": {"on_each_member's_sign": {"agree": 2, "disagree": 0}, "on_each_pair's_order": {"agree": 1, "disagree": 0}, "mean_difference": -0.25, "mean_absolute_difference_as_percent_of_the_mean_size": 2.6, "mean_absolute_difference_in_changes_between_members_as_percent_of_their_mean_size": 22.9}, "B2GP-PLYP-D3(BJ) against ωB97M-V": {"on_each_member's_sign": {"agree": 2, "disagree": 0}, "on_each_pair's_order": {"agree": 1, "disagree": 0}, "mean_difference": 0.185, "mean_absolute_difference_as_percent_of_the_mean_size": 2.0, "mean_absolute_difference_in_changes_between_members_as_percent_of_their_mean_size": 2.9}}}]}